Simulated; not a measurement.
{"material": "Au(001) on PbF₂(111) (fluorite structure)", "family": "metal films on oxides and halides", "design": {"metal": "Au(001)", "substrate": "PbF2(111)"}, "interface": "Au(001) on PbF₂(111) (fluorite structure)", "metal_structure": "fcc", "model": "A clean film on a clean face, at 0 K. It is strained to a common cell with at least six of its atoms to a layer, and never to a smaller one or a multiple of that, even where the two lattices match, so it usually meets the face at many different sites. The work of adhesion is the work to part them, or twice the metal's surface energy if that is less. The contact angle follows from it by the Young–Dupré equation.", "method": "r²SCAN+rVV10 with PAW at 450 eV, in the DFT code. The learned potential PET-MAD searched for the face's reconstruction and the film's placing, and DFT relaxed the lowest that it found, with the ceramic's lower half held and the film's outer layers rigid. There is no dipole correction. Each material's crystal and surface energy, and an insulator's band edges, were calculated once beforehand, and aren't among this design's timed runs.", "check_against_measurements": {"summary": "The work of adhesion was compared with published wetting, mostly read at second hand (Harding 1970, Ogino 1973, Li 1992, Gladkikh 2015, and others). Nearly all is of liquid drops, whose works were divided by 0.78, the median ratio of the liquids' measured tensions to the calculated surface energies. On 46 pairs, changes were 0.73 J/m² off, against 0.84 for predicting none, but changes of substrate alone were no better than predicting none, and Fe, Co and Ni on silica came out about 1 J/m² too low. So the least change is supported only for a change of metal. A single contact angle, fitted to all pairs, does better, at 0.60. Pairs that reacted in the laboratory were left out, though some are allowed here, such as Ti on MgO. The angle was not scored, and the height and the barrier are unchecked. Three pairs that were found later, on Y₂O₃ and BaTiO₃, were missed by 0.4 to 0.6 J/m², and leave those figures nearly as they are. Only 16 of the listed crystals were compared, so the rest are unchecked, as are films of Sb, Bi and compounds.", "properties": {"work of adhesion": {"bar": "missed, with an error in a change of 0.73 J/m² where at most 0.45 was allowed, and 73% of signs right where 80% were needed", "least_change_taken_as_resolved": "0.8 J/m²"}}, "failed": {"a work of adhesion's change between two substrates": "an error in a change of 0.68 J/m², against a bar of 0.45 and 0.60 for predicting no change"}}, "warnings": ["There is no spin–orbit coupling, which weakens the bonds of metallic bismuth, and lowers the conduction edge of a compound of lead or bismuth."], "work_of_adhesion_J_per_m2": 0.6, "work_to_part_J_per_m2": 0.6, "work_to_part_before_sides_relax_J_per_m2": 0.61, "work_to_part_by_PET_MAD_J_per_m2": 0.19, "given_back_as_sides_relax_J_per_m2": {"film": 0.0, "ceramic": 0.01}, "contact_angle_degrees": 125, "metal_surface_energy_J_per_m2": 1.39, "ceramic_surface_energy_mean_of_both_faces_J_per_m2": 0.38, "first_layer_above_highest_ceramic_atom_angstrom": 2.44, "first_layer_to_nearest_ceramic_atom": {"Au–F": {"least_angstrom": 2.5, "mean_angstrom": 2.94, "film_atoms": 15, "film_atoms_near_the_least": 6, "near_means_within_angstrom": 0.35}, "Au–Pb": {"least_angstrom": 3.09, "mean_angstrom": 3.45, "film_atoms": 15, "film_atoms_near_the_least": 7, "near_means_within_angstrom": 0.35}}, "in_the_top_angstrom_of_a_cell_of_the_bare_face": "1 F and 1 Pb", "area_angstrom2": 120.2, "film_principal_strains": [-0.0046, -0.0422], "angle_as_laid_between_film_shortest_in_plane_bond_and_face_shortest_repeat_degrees": 0.0, "k_mesh": [3, 2, 1], "electron_barrier_with_HSE06_edges_eV": 2.84, "ceramic_HSE06_gap_on_its_mesh_eV": 5.75, "barrier_range_over_the_middle_atoms_eV": 0.22, "barrier_definition": "The bulk's HSE06 conduction edge, lined up on the electrostatic potential at the slab's middle atoms, less the slab's r²SCAN+rVV10 Fermi level. The range is the span of those atoms' line-ups. That span is between single sites of a thin, relaxed slab, and isn't the mean's error. In 173 test designs the innermost atoms alone moved the mean by at most about 0.25 eV.", "bulk_HSE06_and_r2SCAN_edges_seconds_on_16_CPUs": 18, "crystals": ["PbF₂ is indexed in Fm-3m, with a = 5.891 Å, as DFT relaxed it. It started from the Crystallography Open Database's entry 9014557, which PET-MAD relaxed first."], "structure_relaxed_by_PET_MAD": {"cell_angstrom": [[8.331, 0.0, 0.0], [0.0, 14.429, 0.0], [0.0, 0.0, 28.111]], "elements": ["F", "F", "F", "F", "F", "F", "F", "F", "Pb", "Pb", "Pb", "Pb", "Pb", "Pb", "Pb", "Pb", "F", "F", "F", "F", "F", "F", "F", "F", "F", "F", "F", "F", "F", "F", "F", "F", "Pb", "Pb", "Pb", "Pb", "Pb", "Pb", "Pb", "Pb", "F", "F", "F", "F", "F", "F", "F", "F", "F", "F", "F", "F", "F", "F", "F", "F", "Pb", "Pb", "Pb", "Pb", "Pb", "Pb", "Pb", "Pb", "F", "F", "F", "F", "F", "F", "F", "F", "Au", "Au", "Au", "Au", "Au", "Au", "Au", "Au", "Au", "Au", "Au", "Au", "Au", "Au", "Au", "Au", "Au", "Au", "Au", "Au", "Au", "Au", "Au", "Au", "Au", "Au", "Au", "Au", "Au", "Au", "Au", "Au", "Au", "Au", "Au", "Au", "Au", "Au", "Au", "Au", "Au", "Au", "Au", "Au", "Au", "Au", "Au", "Au", "Au", "Au", "Au", "Au", "Au", "Au", "Au", "Au", "Au", "Au", "Au", "Au"], "positions_angstrom": [[4.164, 9.618, 5.5], [6.246, 13.226, 5.5], [4.164, 2.404, 5.5], [6.246, 6.011, 5.5], [8.329, 9.618, 5.5], [2.081, 13.226, 5.5], [8.329, 2.404, 5.5], [2.081, 6.011, 5.5], [2.078, 8.414, 6.155], [4.161, 12.021, 6.155], [2.078, 1.2, 6.155], [4.161, 4.807, 6.155], [6.244, 8.414, 6.155], [8.326, 12.021, 6.155], [6.244, 1.2, 6.155], [8.326, 4.807, 6.155], [8.33, 7.213, 7.05], [2.082, 10.821, 7.05], [8.33, 14.428, 7.05], [2.082, 3.606, 7.05], [4.164, 7.213, 7.05], [6.247, 10.821, 7.05], [4.164, 14.428, 7.05], [6.247, 3.606, 7.05], [2.081, 8.416, 8.611], [4.163, 12.023, 8.611], [2.081, 1.201, 8.611], [4.163, 4.808, 8.611], [6.246, 8.416, 8.611], [8.329, 12.023, 8.611], [6.246, 1.201, 8.611], [8.329, 4.808, 8.611], [0.0, 7.215, 9.525], [2.083, 10.822, 9.525], [0.0, 0.0, 9.525], [2.083, 3.607, 9.525], [4.165, 7.215, 9.525], [6.248, 10.822, 9.525], [4.165, 0.0, 9.525], [6.248, 3.607, 9.525], [4.167, 9.619, 10.434], [6.249, 13.221, 10.43], [4.166, 2.402, 10.427], [6.249, 6.013, 10.426], [8.332, 9.624, 10.437], [2.082, 13.223, 10.437], [8.332, 2.406, 10.438], [2.084, 6.016, 10.426], [8.328, 7.212, 12.033], [2.096, 10.793, 12.046], [8.322, 14.416, 12.048], [2.094, 3.617, 12.044], [4.171, 7.228, 12.048], [6.239, 10.807, 12.053], [4.175, 14.431, 12.057], [6.238, 3.625, 12.05], [4.16, 9.607, 12.952], [6.25, 13.228, 12.967], [4.157, 2.395, 12.965], [6.252, 5.995, 12.943], [8.331, 9.626, 12.92], [2.075, 13.232, 12.947], [8.33, 2.41, 12.949], [2.075, 6.012, 12.925], [2.076, 8.401, 13.631], [4.162, 12.017, 13.633], [2.078, 1.198, 13.544], [4.161, 4.83, 13.626], [6.262, 8.408, 13.645], [8.336, 12.004, 13.577], [6.255, 1.214, 13.592], [8.336, 4.814, 13.568], [9.477, 13.989, 16.205], [9.486, 11.108, 16.232], [9.479, 8.224, 16.23], [9.478, 5.333, 16.214], [9.478, 16.878, 16.206], [6.704, 13.986, 16.208], [6.703, 11.116, 16.238], [6.705, 8.223, 16.238], [6.698, 5.335, 16.219], [6.701, 16.891, 16.216], [12.258, 14.005, 16.221], [12.258, 11.102, 16.227], [12.259, 8.227, 16.238], [12.253, 5.343, 16.228], [12.256, 16.873, 16.216], [10.86, 15.439, 18.385], [10.863, 12.561, 18.384], [10.863, 9.671, 18.387], [10.861, 6.768, 18.381], [10.86, 3.886, 18.376], [8.085, 15.436, 18.373], [8.087, 12.56, 18.389], [8.086, 9.663, 18.385], [8.085, 6.776, 18.374], [8.084, 3.887, 18.382], [5.311, 15.439, 18.384], [5.308, 12.562, 18.388], [5.309, 9.671, 18.389], [5.307, 6.774, 18.385], [5.307, 3.888, 18.383], [9.471, 14.0, 20.56], [9.471, 11.114, 20.56], [9.471, 8.228, 20.56], [9.471, 5.342, 20.56], [9.471, 16.886, 20.56], [6.694, 14.0, 20.56], [6.694, 11.114, 20.56], [6.694, 8.228, 20.56], [6.694, 5.342, 20.56], [6.694, 16.886, 20.56], [12.248, 14.0, 20.56], [12.248, 11.114, 20.56], [12.248, 8.228, 20.56], [12.248, 5.342, 20.56], [12.248, 16.886, 20.56], [10.859, 15.443, 22.611], [10.859, 12.557, 22.611], [10.859, 9.671, 22.611], [10.859, 6.785, 22.611], [10.859, 3.899, 22.611], [8.082, 15.443, 22.611], [8.082, 12.557, 22.611], [8.082, 9.671, 22.611], [8.082, 6.785, 22.611], [8.082, 3.899, 22.611], [5.305, 15.443, 22.611], [5.305, 12.557, 22.611], [5.305, 9.671, 22.611], [5.305, 6.785, 22.611], [5.305, 3.899, 22.611]]}, "structure_relaxed_by_DFT": {"cell_angstrom": [[8.331, 0.0, 0.0], [0.0, 14.429, 0.0], [0.0, 0.0, 28.111]], "elements": ["F", "F", "F", "F", "F", "F", "F", "F", "Pb", "Pb", "Pb", "Pb", "Pb", "Pb", "Pb", "Pb", "F", "F", "F", "F", "F", "F", "F", "F", "F", "F", "F", "F", "F", "F", "F", "F", "Pb", "Pb", "Pb", "Pb", "Pb", "Pb", "Pb", "Pb", "F", "F", "F", "F", "F", "F", "F", "F", "F", "F", "F", "F", "F", "F", "F", "F", "Pb", "Pb", "Pb", "Pb", "Pb", "Pb", "Pb", "Pb", "F", "F", "F", "F", "F", "F", "F", "F", "Au", "Au", "Au", "Au", "Au", "Au", "Au", "Au", "Au", "Au", "Au", "Au", "Au", "Au", "Au", "Au", "Au", "Au", "Au", "Au", "Au", "Au", "Au", "Au", "Au", "Au", "Au", "Au", "Au", "Au", "Au", "Au", "Au", "Au", "Au", "Au", "Au", "Au", "Au", "Au", "Au", "Au", "Au", "Au", "Au", "Au", "Au", "Au", "Au", "Au", "Au", "Au", "Au", "Au", "Au", "Au", "Au", "Au", "Au", "Au"], "positions_angstrom": [[4.164, 9.618, 5.5], [6.246, 13.226, 5.5], [4.164, 2.404, 5.5], [6.246, 6.011, 5.5], [8.329, 9.618, 5.5], [2.081, 13.226, 5.5], [8.329, 2.404, 5.5], [2.081, 6.011, 5.5], [2.078, 8.414, 6.155], [4.161, 12.021, 6.155], [2.078, 1.2, 6.155], [4.161, 4.807, 6.155], [6.244, 8.414, 6.155], [8.326, 12.021, 6.155], [6.244, 1.2, 6.155], [8.326, 4.807, 6.155], [8.33, 7.213, 7.05], [2.082, 10.821, 7.05], [8.33, 14.428, 7.05], [2.082, 3.606, 7.05], [4.164, 7.213, 7.05], [6.247, 10.821, 7.05], [4.164, 14.428, 7.05], [6.247, 3.606, 7.05], [2.081, 8.416, 8.611], [4.163, 12.023, 8.611], [2.081, 1.201, 8.611], [4.163, 4.808, 8.611], [6.246, 8.416, 8.611], [8.329, 12.023, 8.611], [6.246, 1.201, 8.611], [8.329, 4.808, 8.611], [0.0, 7.215, 9.525], [2.083, 10.822, 9.525], [0.0, 0.0, 9.525], [2.083, 3.607, 9.525], [4.165, 7.215, 9.525], [6.248, 10.822, 9.525], [4.165, 0.0, 9.525], [6.248, 3.607, 9.525], [4.162, 9.615, 10.415], [6.249, 13.219, 10.416], [4.163, 2.394, 10.417], [6.249, 6.011, 10.417], [8.33, 9.626, 10.419], [2.079, 13.224, 10.427], [8.33, 2.406, 10.421], [2.077, 6.018, 10.41], [8.322, 7.218, 12.011], [2.096, 10.785, 12.019], [8.31, 14.407, 12.022], [2.107, 3.637, 12.012], [4.164, 7.224, 12.017], [6.225, 10.802, 12.025], [4.186, 14.417, 12.032], [6.222, 3.635, 12.018], [4.158, 9.608, 12.896], [6.253, 13.234, 12.916], [4.162, 2.389, 12.912], [6.257, 5.989, 12.896], [8.33, 9.637, 12.882], [2.074, 13.236, 12.909], [8.338, 2.404, 12.895], [2.07, 6.01, 12.88], [2.057, 8.41, 13.54], [4.155, 12.0, 13.547], [2.08, 1.199, 13.356], [4.154, 4.838, 13.536], [6.259, 8.407, 13.536], [8.335, 12.006, 13.454], [6.255, 1.222, 13.463], [8.336, 4.811, 13.419], [9.472, 13.997, 15.976], [9.466, 11.114, 15.987], [9.473, 8.223, 15.984], [9.472, 5.338, 15.974], [9.461, 16.887, 15.972], [6.695, 13.979, 15.989], [6.689, 11.115, 15.996], [6.702, 8.223, 15.994], [6.691, 5.341, 15.985], [6.688, 16.901, 15.981], [12.247, 14.023, 15.99], [12.242, 11.099, 15.992], [12.258, 8.235, 16.002], [12.245, 5.363, 15.988], [12.24, 16.879, 15.989], [10.855, 15.445, 18.107], [10.86, 12.562, 18.092], [10.86, 9.677, 18.097], [10.863, 6.776, 18.091], [10.857, 3.894, 18.088], [8.081, 15.439, 18.088], [8.084, 12.558, 18.109], [8.086, 9.665, 18.089], [8.088, 6.784, 18.086], [8.082, 3.895, 18.098], [5.308, 15.443, 18.102], [5.302, 12.561, 18.099], [5.31, 9.675, 18.101], [5.309, 6.78, 18.098], [5.304, 3.894, 18.095], [9.474, 13.992, 20.216], [9.474, 11.106, 20.216], [9.474, 8.22, 20.216], [9.474, 5.335, 20.216], [9.474, 16.878, 20.216], [6.698, 13.992, 20.216], [6.698, 11.106, 20.216], [6.698, 8.22, 20.216], [6.698, 5.335, 20.216], [6.698, 16.878, 20.216], [12.251, 13.992, 20.216], [12.251, 11.106, 20.216], [12.251, 8.22, 20.216], [12.251, 5.335, 20.216], [12.251, 16.878, 20.216], [10.863, 15.435, 22.266], [10.863, 12.549, 22.266], [10.863, 9.663, 22.266], [10.863, 6.778, 22.266], [10.863, 3.892, 22.266], [8.086, 15.435, 22.266], [8.086, 12.549, 22.266], [8.086, 9.663, 22.266], [8.086, 6.778, 22.266], [8.086, 3.892, 22.266], [5.309, 15.435, 22.266], [5.309, 12.549, 22.266], [5.309, 9.663, 22.266], [5.309, 6.778, 22.266], [5.309, 3.892, 22.266]]}, "run_times": ["search of a film's placings with PET-MAD (132 atoms): 60 s on 16 vCPUs (AMD EPYC).", "r²SCAN+rVV10 relaxation of a slab, 5 runs (60 to 132 atoms): 55 to 576 s each on 16 vCPUs (AMD EPYC, Intel Xeon).", "r²SCAN+rVV10 levels of a slab (132 atoms): 82 s on 16 vCPUs (AMD EPYC)."]}